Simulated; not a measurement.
{"formula": "Pd4Au4Sn", "space_group": "I4/mmm", "property": "orbital make-up of the electronic states", "method": {"name": "r²SCAN, with Löwdin's projections of the states", "program": "our DFT code", "known_error": "In our tests on 61 crystals, our DFT code and VASP agreed within 0.05 eV on a centre and 1 point on a share nine times in ten, but another choice of orbitals often changes a share by 10 to 60% of itself, and typically moves a centre by 0.1 eV, or by 0.3 for an early metal's d and 0.7 for a metal's p."}, "notes": ["Our DFT code projects the states on free atoms' orbitals, made orthogonal by Löwdin's method, and our own script averages over energy, so counts and shares are approximate.", "A shell's centre is the mean energy of the middle 80% of its filled states, over all its element's atoms, and its marks are the means around their 10% and 90% points. Its count includes its share of the bonds, so a formally empty shell has one too.", "Energies are from the Fermi level, and states are counted down to −12 eV, or −17 for Sn 5s and Sn 5p. A shell may have gaps between its marks, so its centre is a mean and needn't be a level. Weight in a distant band can pull a mark far out, and the centre too.", "Densities of states are of both spins, and are converged to about 5%, except beside narrow peaks and in dips. Those at the Fermi level are averaged over about 0.1 eV, so beside a steep edge they take in its tail.", "The rest of the states lies in shells that aren't named, such as most elements' outer s, or in no orbital, as between the atoms. Most metals' empty p shells aren't projected on, so their neighbours' counts and shares take in part of that weight.", "These states are calculated without spin–orbit coupling, which would split Au 5d and Sn 5p."], "structure": {"cell": {"a": 8.412, "c": 4.244}, "sites": [["Pd", "8i", 0.3306, 0, 0], ["Au", "8h", 0.3303, 0.3303, 0], ["Sn", "2a", 0, 0, 0]], "relaxed_in": "r²SCAN", "starting_structure": "a calculated one from the Alexandria database"}, "values": {"filled_shells": {"Pd 4d": {"electrons_per_atom": 9.4, "centre_eV": -2.35, "lower_mark_eV": -4.7, "upper_mark_eV": -0.9}, "Au 5d": {"electrons_per_atom": 9.7, "centre_eV": -4.48, "lower_mark_eV": -6.1, "upper_mark_eV": -2.0}, "Sn 5s": {"electrons_per_atom": 1.5, "centre_eV": -7.81, "lower_mark_eV": -10.1, "upper_mark_eV": -1.2}, "Sn 5p": {"electrons_per_atom": 2.6, "centre_eV": -4.78, "lower_mark_eV": -7.3, "upper_mark_eV": -1.2}}, "states_at_the_fermi_level_per_eV_per_atom": 0.37, "mean_states_per_eV_per_atom_in_ranges_from_the_fermi_level": {"−1.5 to 0 eV": 1.03, "−0.3 to 0 eV": 0.39, "0 to 0.3 eV": 0.32, "0 to 1.5 eV": 0.32}, "shares_at_the_fermi_level_percent": {"Pd 4d": 45, "Au 5d": 13, "Sn 5p": 12, "Sn 5s": 5, "the rest": 26}, "states_at_the_fermi_level_per_eV_per_atom_of_its_element": {"Pd 4d": 0.37, "Au 5d": 0.11, "Sn 5s": 0.15, "Sn 5p": 0.39}}, "ground_state": {"method": "r²SCAN", "program": "our DFT code", "energy_above_hull_meV_per_atom": 83, "magnetic_order": "none"}, "notes_on_the_results": {"notes": ["Within 1.5 eV of the Fermi level the density of states, per eV and atom and averaged over about 0.1 eV, is highest (1.86) at −1.15 eV. It stays above half of that from −2.88 to −0.68 eV, which reaches beyond those 1.5 eV. Within 1.5 eV of the Fermi level it is lowest (0.26) at +0.30 eV."]}, "run_times": {"this_property": ["Our DFT code, r²SCAN single point with density of states (9 atoms, 9×9×9 k-mesh, 17×17×17 k-mesh for the density of states): 33 s on 16 vCPUs (AMD EPYC)."]}}